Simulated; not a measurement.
{"film": "amorphous Nb₂O₅", "guest": "Nb", "method": "Plane-wave PAW DFT in our DFT code, at Γ, in fixed periodic cells with one added atom of the guest. Many starts were proposed by a learned potential, and r²SCAN found every structure here, with a cutoff of 330 eV, coarse grids and a held total spin. Energies are single points at those structures, with a free spin and the program's search for lower electronic states, in r²SCAN, r²SCAN+rVV10 and PBEsol at 570 eV, and in HSE06 and DD-PBE0 at 510 eV. (The cutoffs are smooth, and the program's warnings quote their upper ends, 10% higher.) Another method may prefer another site, spin or path than r²SCAN's. DD-PBE0 is PBE0 with 1/ε∞ of exact exchange, here 0.21. A full shell with a wide gap was tested for a magnetic state only in r²SCAN. There is no spin–orbit coupling, and no thermal or zero-point term. A cell's highest filled and lowest empty Kohn–Sham levels are given where they lie at the guest, shifted for its images, which can put them outside the gap.", "cells": "The film is modelled by 6 periodic cells, with no surface, which were chosen from 8 for a low energy and a wide gap. First the learned potential PET-MAD-S 1.6 quenched them from the melt at a median rate of about 60 K/ps, with springs to keep hot anions from pairing. r²SCAN, in an earlier build of our DFT code, then aged each by keeping whichever of over 100 local disturbances lowered it, and r²SCAN+rVV10 relaxed it to zero stress. This record uses 2 of them.", "check_against_measurements": "We found no measured energy of solution or charge level to check these against. Ten ions' bonds in silica, two silicate glasses and As₂Se₃ were a mean of 3.7% from those in X-ray absorption, and mostly too long, which missed our mark of 3%. The measured ions have compensating charges nearby, which these lack, and six are in a glass of another composition.", "known_errors": "Cells scatter by a median 0.14 eV, and in 10 trials another seed's first search moved the stablest energy by a mean of 0.15 eV (each about 6% of a typical one), and at worst by 0.65 eV. In cells four times as large, 9 energies at charge +1 moved by a mean of 0.02 eV (about 1%), 16 at +2 by 0.10 eV (2%), and 10 at higher charges by 0.25 eV (5%), and at worst by 0.53 eV. About a tenth of charged sites have a potential that is centred away from the guest, and can be further off. VASP's r²SCAN, at the same structures, differed from 21 energies of solution by a mean of 0.04 eV (1.5%). A search twice as hard found a site over 0.1 eV lower for 16 of 81 charges, and ended that much higher for 3. Real films have rarer and deeper sites, and other defects, than a few small cells do, and their density may differ.", "film_alone": {"atoms_in_a_cell": {"Nb": 30, "O": 75}, "density_g_per_cm3": 4.68, "r²SCAN_permittivity_at_Γ_as_a_median_of_three_cells": {"static": 28.26, "optical": 4.8}, "gap_at_Γ_eV": {"r²SCAN": 3.12, "r²SCAN+rVV10": 3.12, "PBEsol": 2.72, "HSE06": 4.12, "DD-PBE0": 4.53}}, "definitions": "An energy of solution is that of moving one atom from its own crystal (bcc Nb, relaxed in each semilocal method on a dense mesh), or from the vacuum, to the lowest site found in a cell. Any electrons go to or from the middle of that method's gap. A real contact sets another Fermi level, and each eV higher adds the charge × 1 eV, so a negative energy needn't mean that the metal dissolves. A charge is the whole cell's, and needn't be the guest's oxidation state. Its images are corrected by Kumagai and Oba's scheme. Charges from 0 to +5 were tried. A learned potential relaxed over 100 starts in a cell, in its voids and its bonds, and at each charge r²SCAN relaxed the lowest few and some others. In cell 1 r²SCAN also started from low sites found there for Mo and Ta. The guest replaces no atom, so a slow reaction with the film could end lower. A charge has values only if r²SCAN leaves no loose electron, hole or spin in the film in at least half of the cells, though the film's own bonds may take up or give a pair of electrons. A level under 0 or over the gap lies in a band. Two of the film's atoms count as bonded up to 0.33 Å over their covalent radii's sum, unless both are Si, Ge, B or P and they share two or more N, O or C neighbours. A bond is listed as broken or made only if their distance also changes by over 0.5 Å, and a metal's contacts with metals, Si or Ge aren't listed.", "stablest_charge_at_mid-gap": {"r²SCAN": "+5", "r²SCAN+rVV10": "+5", "PBEsol": "+5", "HSE06": "+5", "DD-PBE0": "+5"}, "its_mean_energy_of_solution_eV": {"from_its_crystal": {"r²SCAN": -7.54, "r²SCAN+rVV10": -7.64, "PBEsol": -6.97}, "from_the_free_atom": {"r²SCAN": -13.96, "r²SCAN+rVV10": -14.4, "PBEsol": -14.67, "HSE06": -14.71, "DD-PBE0": -14.53}}, "references'_moments_μB": {"the_free_atom": 5.0}, "methods_agree_on": {"the_sign_from_its_crystal": true, "the_sign_from_the_free_atom": true}, "by_charge": {"+5": {"mean_from_its_crystal_eV": {"r²SCAN": -7.54, "r²SCAN+rVV10": -7.64, "PBEsol": -6.97}, "mean_from_the_free_atom_eV": {"r²SCAN": -13.96, "r²SCAN+rVV10": -14.4, "PBEsol": -14.67, "HSE06": -14.71, "DD-PBE0": -14.53}, "r²SCAN_lowest_sites": {"cell 2": {"from_its_crystal_eV": -7.83, "charge_correction_in_that_eV": 0.86, "film's_bonds_changed": {"broken": {"Nb–O": 10}, "made": {"Nb–O": 9}}, "neighbours_Å": "O 1.87, O 1.95, O 1.98, O 2.04, O 2.07, O 2.14", "guest's_Bader_charge_e": 2.84, "cell's_moment_μB": 0, "atoms_within_3.6_Å_of_the_guest_xyz": "O -0.10 -0.84 -1.67; O 1.10 -1.14 1.13; O -1.74 0.92 0.26; O 1.63 0.65 -1.05; O 0.50 1.89 0.68; O -1.32 -1.38 0.97; Nb 1.13 0.16 -2.93; Nb 2.40 2.15 0.19; Nb -0.21 -2.98 1.27; Nb -3.20 -0.46 0.65; O -2.86 -1.18 -1.28; Nb -1.39 2.98 0.64; O 2.53 0.85 2.18; O -1.13 2.98 -1.36"}}}}, "charges_with_no_value": {"0": "In r²SCAN an electron lies in the film, away from the guest, in most or all of the cells.", "+1": "In r²SCAN an electron lies in the film, away from the guest, in most or all of the cells.", "+2": "In r²SCAN an electron lies in the film, away from the guest, in most or all of the cells.", "+3": "In r²SCAN an electron lies in the film, away from the guest, in most or all of the cells.", "+4": "In r²SCAN an electron lies in the film, away from the guest, in most or all of the cells."}, "doubts": ["Some of these results are doubtful; see the notes after them."], "notes_on_the_results": {"doubts": ["At charge +5 in cell 2, the film ends 0.58 eV lower in r²SCAN once the guest is taken out again, and that gain isn't counted."]}, "run_times": ["the guest's starting places, by geometry alone, 2 runs: 6 to 8 s each on 4 vCPUs (AMD EPYC 9755).", "relaxations with a learned potential, and not DFT, 24 runs (106 atoms): 5 to 19 s each on one shared H100.", "relaxations at each charge, in r²SCAN at the searches' cutoff, in our DFT code, 2 runs (106 atoms): 123 to 168 s each on one H100.", "relaxations at each charge, in r²SCAN at the searches' cutoff, in our DFT code, 4 runs (106 atoms): 169 to 629 s each on 4 vCPUs (AMD EPYC 9755).", "single points in r²SCAN, then r²SCAN+rVV10, then PBEsol, with the search for lower states, in our DFT code, 6 runs (105 to 106 atoms): 90 to 704 s each on 8 vCPUs (AMD EPYC, AMD EPYC 9755, Intel Xeon).", "single points in HSE06, then DD-PBE0, with the search for lower states, in our DFT code, 2 runs (105 atoms): 14 to 19 s each on one H200.", "relaxations of the film with the guest taken out, in r²SCAN at the searches' cutoff, in our DFT code, 2 runs (105 atoms): 181 to 198 s each on 4 vCPUs (AMD EPYC 9755).", "single points in r²SCAN, with the search for lower states, in our DFT code, 2 runs (105 atoms): 264 to 326 s each on 8 vCPUs (AMD EPYC 9755).", "single points in HSE06, then DD-PBE0, with the search for lower states, in our DFT code, 4 runs (106 atoms): 17 to 97 s each on one H100.", "the free atom in r²SCAN, in our DFT code (1 atoms): 62 s on 8 vCPUs (AMD EPYC).", "the free atom in r²SCAN+rVV10, in our DFT code (1 atoms): 88 s on 8 vCPUs (AMD EPYC).", "the free atom in PBEsol, in our DFT code (1 atoms): 135 s on 8 vCPUs (AMD EPYC).", "the free atom in HSE06, in our DFT code (1 atoms): 79 s on 8 vCPUs (AMD EPYC).", "the free atom in DD-PBE0, in our DFT code (1 atoms): 132 s on 8 vCPUs (AMD EPYC 9755).", "the guest's own crystal, relaxed in r²SCAN, in our DFT code (1 atoms): 11 s on 8 vCPUs (AMD EPYC).", "the guest's own crystal, relaxed in r²SCAN+rVV10, in our DFT code (1 atoms): 13 s on 8 vCPUs (AMD EPYC).", "the guest's own crystal, relaxed in PBEsol, in our DFT code (1 atoms): 10 s on 8 vCPUs (AMD EPYC)."]}